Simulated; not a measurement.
{"formula": "MnAgAu2", "space_group": "Fm-3m", "property": "plasma frequency and Fermi velocity", "method": {"name": "r²SCAN", "program": "The DFT code and BoltzTraP2 26.3.1", "known_error": "In our tests on 28 metals, its plasma frequencies missed the measured ones by 13% in the median and were mostly too high, most of all in the magnets Fe and FeSn, at 1.7 and 2.6 times the measured."}, "notes": ["BoltzTraP2 interpolated the bands from 1030 irreducible k-points. The sums over the Fermi surface are at 300 K, without spin–orbit coupling, averaged over magnetic domains. The plasma frequency is Drude's, unscreened. All electrons are taken to have one mean free path λ, which isn't calculated. Correlations that make electrons heavier are left out.", "These are the figures of the magnetic order that is given, and can change much with that order.", "The remaining notes are on the crystal's structure and ground state.", "r²SCAN can give a metal moments that are too large, or that the real one lacks, and can choose the wrong order."], "caution": "The crystal's structure or ground state is in some doubt; see the notes after the results.", "values": {"plasma_frequency_eV": 6.16, "rms_fermi_velocity_1e5_m_per_s": 9.44, "resistivity_times_mean_free_path_1e-16_ohm_m2": 12.5}, "structure": {"cell": {"a": 6.487}, "sites": [["Mn", "4a", 0, 0, 0], ["Ag", "4b", 0.5, 0.5, 0.5], ["Au", "8c", 0.25, 0.25, 0.25]], "relaxed_in": "r²SCAN", "starting_structure": "a calculated one from the Alexandria database"}, "ground_state": {"method": "r²SCAN", "program": "dft", "energy_above_hull_meV_per_atom": 58, "magnetic_order": "antiferromagnetic"}, "notes_on_the_results": {"notes": ["On their own k-mesh, these sums have 0.28 states per eV and atom at the Fermi level.", "The remaining notes are on the crystal's structure and ground state.", "A non-collinear magnetic order, of which none was calculated, is likely to be lower.", "In its magnetic order, a distortion strains the crystal by up to 0.2%, which is averaged out in the structure that is given."]}, "run_times": {"this_property": ["r²SCAN single point with band energies, 8 runs (8 atoms, 1,728 k-points, spin-polarised): from 23 s (bands at 58 k-points) to 2.4 min (bands at 320 k-points) on 16 vCPUs (Intel Xeon), summing to 8.3 min.", "BoltzTraP2, band interpolation and Boltzmann transport, 4 runs (8 atoms, 8 bands): from 15 s (58 irreducible k-points) to 24 s (1,030 irreducible k-points) on 4 vCPUs (AMD EPYC), summing to 76 s.", "Together these used 2.3 vCPU-hours."]}}